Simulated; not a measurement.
{"formula": "YSc2N3", "space_group": "P-3m1", "property": "electronic permittivity and Born charges", "method": {"name": "HSE06 perturbation theory, with the ions held, on the structure from r²SCAN", "program": "dft", "known_error": "In our tests of HSE06 on 19 crystals without moments, the electronic permittivity was typically 2% from the measured one, and at worst 35% too low."}, "notes": ["Those differ slightly, which adds to the error of any difference between the runs, and can by itself fail a check.", "The indices and the reflectance, at normal incidence, hold well below the gap and above the vibrations, and the polarisability is by Clausius and Mossotti's relation. A single permittivity is a mean over directions, and the single index and the reflectance follow from the mean electronic permittivity. The principal indices are listed lowest first, and the birefringence is their spread.", "Tensors have x along a and y in the plane of a and b, and a Born tensor is that of the atom at its site's listed position, with a row for each direction of the field. An element's sites are numbered in the structure's order.", "The structure's stability wasn't tested in HSE06."], "caution": "Some of these results are doubtful; see the notes after them.", "values": {"electronic_permittivity": 8.4, "refractive_index": 2.9, "principal_refractive_indices": [2.894, 2.894, 2.908], "birefringence": 0.014, "reflectance_below_the_gap": 0.237, "electronic_polarisability_Å3_per_formula_unit": 12.7, "electronic_permittivity_tensor": [[8.38, 0, 0], [0, 8.38, 0], [0, 0, 8.46]], "born_charges_e": [{"site": "Y", "mean": 4.25, "tensor": [[4.11, 0, 0], [0, 4.11, 0], [0, 0, 4.54]]}, {"site": "Sc", "mean": 3.92, "tensor": [[3.98, 0, 0], [0, 3.98, 0], [0, 0, 3.8]]}, {"site": "N1", "mean": -3.97, "tensor": [[-4.0, 0, 0], [0, -4.0, 0], [0, 0, -3.9]]}, {"site": "N2", "mean": -4.07, "tensor": [[-4.04, 0, 0], [0, -4.04, 0], [0, 0, -4.12]]}]}, "structure": {"cell": {"a": 3.278, "c": 8.029}, "sites": [["Y", "1a", 0, 0, 0], ["Sc", "2d", "1/3", "2/3", 0.3404], ["N", "1b", 0, 0, 0.5], ["N", "2d", "1/3", "2/3", 0.8198]], "relaxed_in": "r²SCAN", "starting_structure": "a calculated one from the Open Quantum Materials Database"}, "ground_state": {"method": "r²SCAN", "program": "dft", "energy_above_hull_meV_per_atom": 54, "magnetic_order": "none"}, "notes_on_the_results": {"notes": ["Where the gap without exact exchange is narrow or closed, as it is here, HSE06's electronic permittivity can be far off.", "The remaining notes are on the crystal's structure and ground state.", "In r²SCAN, a gap as narrow as this crystal's is often half the real one, or less."]}, "run_times": {"this_property": ["HSE06 single point (6 atoms, 144 k-points): 8 s on 16 vCPUs (AMD EPYC).", "HSE06 DFPT permittivity and Born charges with their ground state (6 atoms, 144 k-points): 3.4 min on 16 vCPUs (AMD EPYC).", "HSE06 DFPT permittivity and Born charges with their ground state (6 atoms, 540 k-points, 2,112-point k-mesh for the field's response in a reduced basis, 2,688-point k-mesh for the sum of the electric susceptibility, 32-point k-mesh for the exact exchange in that response): 11 min on 32 vCPUs (AMD EPYC).", "r²SCAN DFPT permittivity and Born charges with their ground state (6 atoms, 144 k-points): 31 s on 4 vCPUs (AMD EPYC).", "r²SCAN DFPT permittivity and Born charges with their ground state (6 atoms, 400 k-points, 1,176-point k-mesh for the density and further k-points of its own for the field's response): 17 s on 16 vCPUs (AMD EPYC).", "Together these used 6.7 vCPU-hours."]}}